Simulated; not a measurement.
{"formula": "Bi3GaTe6", "space_group": "Cmc2_1", "property": "orbital make-up of the electronic states", "method": {"name": "r²SCAN+rVV10, with Löwdin's projections of the states", "program": "our DFT code", "known_error": "In our tests on 61 crystals, our DFT code and VASP agreed within 0.05 eV on a centre and 1 point on a share nine times in ten, but another choice of orbitals often changes a share by 10 to 60% of itself, and typically moves a centre by 0.1 eV, or by 0.3 for an early metal's d and 0.7 for a metal's p."}, "notes": ["Our DFT code projects the states on free atoms' orbitals, made orthogonal by Löwdin's method, and our own script averages over energy, so counts and shares are approximate.", "A shell's centre is the mean energy of the middle 80% of its filled states, over all its element's atoms, and its marks are the means around their 10% and 90% points. Its count includes its share of the bonds, so a formally empty shell has one too.", "Energies are from the valence-band top, and states are counted down to −17 eV. A shell may have gaps between its marks, so its centre is a mean and needn't be a level. Weight in a distant band can pull a mark far out, and the centre too.", "The shares of the highest filled and the lowest empty state are means over any states that are degenerate with them. Those within 0.3 eV can differ, since a flatter band nearby can outweigh that state.", "The rest of the states lies in shells that aren't named, such as most elements' outer s, or in no orbital, as between the atoms.", "These states are calculated without spin–orbit coupling, which would split Bi 6p and Te 5p, and could mix or swap the make-up of the band edges.", "The remaining notes are on the crystal's structure and ground state.", "The ground state's band edges weren't searched for again with spin–orbit coupling, so its gap with that may be too wide. The ground state's two gaps alone don't show whether spin–orbit coupling has inverted the bands.", "Without spin–orbit coupling, the gap in r²SCAN+rVV10 of a compound of Pb, Bi or Po can be far wider than the real one, as it is in PbTe and Bi₂Te₃.", "With spin–orbit coupling a gap in r²SCAN+rVV10 is usually too narrow, unless the bands are inverted, so it needn't be nearer the real one than the gap without."], "caution": "The crystal's structure or ground state is in some doubt; see the notes after the results.", "values": {"filled_shells": {"Bi 6s": {"electrons_per_atom": 2.0, "centre_eV": -10.8, "lower_mark_eV": -12.7, "upper_mark_eV": -4.9}, "Bi 6p": {"electrons_per_atom": 2.5, "centre_eV": null, "lower_mark_eV": null, "upper_mark_eV": -1.5}, "Ga 4s": {"electrons_per_atom": 1.2, "centre_eV": -7.07, "lower_mark_eV": -11.7, "upper_mark_eV": -4.6}, "Ga 4p": {"electrons_per_atom": 1.9, "centre_eV": null, "lower_mark_eV": null, "upper_mark_eV": -1.5}, "Te 5s": {"electrons_per_atom": 1.8, "centre_eV": -10.69, "lower_mark_eV": -12.4, "upper_mark_eV": -7.1}, "Te 5p": {"electrons_per_atom": 4.3, "centre_eV": -2.15, "lower_mark_eV": -4.9, "upper_mark_eV": -0.5}}, "shares_within_0.3_eV_of_the_valence_band_top_percent": {"Te 5p": 91, "Bi 6p": 3, "Bi 6s": 3, "Ga 4p": 1, "the rest": 2}, "shares_within_0.3_eV_of_the_conduction_band_bottom_percent": {"Bi 6p": 57, "Te 5p": 24, "Te 5s": 9, "Ga 4s": 3, "Ga 4p": 2, "the rest": 4}, "shares_of_the_highest_filled_state_percent": {"Te 5p": 96, "Bi 6p": 2, "Bi 6s": 1, "the rest": 1}, "shares_of_the_lowest_empty_state_percent": {"Bi 6p": 62, "Te 5p": 17, "Te 5s": 11, "Ga 4p": 3, "Ga 4s": 3, "the rest": 4}}, "structure": {"cell": {"a": 12.314, "b": 15.236, "c": 7.264}, "sites": [["Bi", "4a", 0, 0.0866, 0], ["Bi", "8b", 0.1815, 0.3962, 0.1365], ["Ga", "4a", 0, 0.3033, 0.6771], ["Te", "4a", 0, 0.2762, 0.3264], ["Te", "4a", 0, 0.4586, 0.8352], ["Te", "8b", 0.1675, 0.0411, 0.3157], ["Te", "8b", 0.1652, 0.2297, 0.8521]], "relaxed_in": "r²SCAN+rVV10", "starting_structure": "a guess, made by putting other elements into a known structure and scaling its cell"}, "ground_state": {"method": "r²SCAN+rVV10", "program": "our DFT code", "energy_above_hull_meV_per_atom": 108, "magnetic_order": "none"}, "notes_on_the_results": {"notes": ["Part of Bi 6p lies far down, among the s bands, which pull its lower mark down to −8.7 eV, and can pull its centre too, which comes out at −3.46 eV, so neither is given as a value.", "Part of Ga 4p lies far down, among the s bands, which pull its lower mark down to −11.4 eV, and can pull its centre too, which comes out at −4.81 eV, so neither is given as a value.", "The remaining notes are on the crystal's structure and ground state.", "The crystal's relaxation moved far from the starting structure."]}, "run_times": {"this_property": ["Our DFT code, r²SCAN+rVV10 single point with density of states (20 atoms, 36 k-points, 288-point k-mesh for the density of states): 2.4 min on 16 vCPUs (AMD EPYC)."]}}